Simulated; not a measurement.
{"formula": "Zn", "space_group": "P6_3/mmc", "property": "the thermal expansion, the Grüneisen parameter, and the volume and bulk modulus when warm", "method": {"name": "quasi-harmonic phonons, starting from the crystal as relaxed in r²SCAN", "program": "The DFT code; the learned potential PET-OMAD; the learned potential PET-MAD; the learned potential PET-OMat", "settings": {"functional": "r2SCAN", "axes": false}, "run_in": "r²SCAN", "as_run": ["Thermal expansion, quasi-harmonic to first order, in the DFT code with r²SCAN. The expansion isn't settled, since a deformation that keeps the crystal's symmetry lowers its energy, or costs next to nothing, at rest or under a slight strain."], "in_general": "Phonons at a few wavevectors are calculated with the crystal pulled and pushed, after relaxing it in the chosen functional. Grüneisen's relation gives the expansion, at the volume of 0 K. Further anharmonicity and magnetic disorder are left out. For 50 simple crystals at 300 K, PBEsol and r²SCAN were typically 5–10% off measurement, and one time in ten a quarter off (Adachi, 2009; Corruccini and Gniewek, 1961; others). The DFT code gives the forces and stresses. Our own scripts take the compliance and the phonons by finite differences, and sum over the modes. Learned potentials, on structures that they relaxed, usually guide the choice of wavevectors and swelling."}, "values": {"mean_linear_thermal_expansion_at_300_K_by_r²SCAN_in_10⁻⁶/K": null, "mean_linear_thermal_expansion_from_300_to_1000_K_by_r²SCAN_in_10⁻⁶/K": null, "mean_Grüneisen_parameter_at_300_K_by_r²SCAN": null, "thermal_pressure_coefficient_at_300_K_by_r²SCAN_in_MPa/K": null, "Reuss_bulk_modulus_at_300_K_by_r²SCAN_in_GPa": null, "heat_capacity_at_constant_pressure_at_300_K_by_r²SCAN_in_J/(K·mol_of_atoms)": null, "volume_at_300_K_with_vibrations_by_r²SCAN_in_Å³_per_atom": null, "mean_linear_thermal_expansion_at_300_K_in_the_full_quasi-harmonic_approximation_by_r²SCAN_in_10⁻⁶/K": null, "share_of_the_positive_part_of_the_expansion_at_300_K_that_modes_with_a_negative_Grüneisen_parameter_cancel_by_r²SCAN_in_%": null}, "structure": {"cell": {"a": 2.623, "c": 4.812}, "sites": [["Zn", "2c", "1/3", "2/3", 0.25]], "relaxed_in": "r²SCAN", "starting_structure": "a measured one from the Crystallography Open Database"}, "notes_on_the_results": {"notes": ["Thermal expansion, quasi-harmonic to first order, in the DFT code with r²SCAN. The expansion isn't settled, since a deformation that keeps the crystal's symmetry lowers its energy, or costs next to nothing, at rest or under a slight strain."]}, "run_times": {"this_calculation": ["The learned potential PET-OMAD, relaxation, and quasi-harmonic phonons in supercells (2-atom unit cell): 12 s on 4 vCPUs (AMD EPYC).", "The learned potential PET-MAD, relaxation, and quasi-harmonic phonons in supercells (2-atom unit cell): 24 s on 4 vCPUs (AMD EPYC).", "The learned potential PET-OMat, relaxation, and quasi-harmonic phonons in supercells (2-atom unit cell): 16 s on 4 vCPUs (AMD EPYC).", "The learned potential PET-MAD, search for soft phonons and shears in small supercells, with nothing relaxed (2-atom unit cell, 17 irreducible q-points): 18 s on 4 vCPUs (AMD EPYC).", "The learned potential PET-OMat, search for soft phonons and shears in small supercells, with nothing relaxed (2-atom unit cell, 17 irreducible q-points): 14 s on 4 vCPUs (AMD EPYC).", "r²SCAN single point, 13 runs: from 8 s (2 atoms, 9,464 k-points) to 31 s (2 atoms, 8,750 k-points) on 4 vCPUs (Intel Xeon), summing to 4.0 min.", "Together these used 22 vCPU-minutes."]}}